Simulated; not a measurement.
{"formula": "FeCo6Rh", "space_group": "Amm2", "property": "Bader charges", "method": {"name": "r²SCAN, with Bader's analysis of the density", "program": "our DFT code", "known_error": "In our tests on over 100 crystals, our DFT code's and VASP's mean charges of an element differed by 0.01 e in the median, and by about 0.3 e at most, in perchlorates, where our DFT code's match a calculation with all the electrons."}, "notes": ["Sites are numbered by element in the order of the structure's list, and are given only where an element's atoms differ by 0.05 e or more.", "A Bader charge is not an oxidation state: in a salt it's usually smaller, and in an alloy it also counts how the atoms share the space.", "Our own script averages the atoms' charges, and gives any maximum of the density on a bond between two like atoms of a non-metal or metalloid to those atoms.", "Electrons between the atoms, as in an electride, count as an atom's unless the density has a maximum there.", "The remaining notes are on the crystal's structure and ground state.", "r²SCAN puts the magnetic metals Cr, Fe and Co too low in energy beside many of their compounds, so one that has been made can seem unstable, most of all where that element is among its competing phases.", "r²SCAN can give a metal moments that are too large, or that the real one lacks, and can choose the wrong order."], "caution": "The crystal's structure or ground state is in some doubt; see the notes after the results.", "structure": {"cell": {"a": 3.554, "b": 7.213, "c": 7.171}, "sites": [["Fe", "2a", 0, 0, 0], ["Co", "2a", 0, 0, 0.4875], ["Co", "2b", 0.5, 0, 0.2465], ["Co", "4d", 0, 0.2442, 0.2443], ["Co", "4e", 0.5, 0.2457, 0.4943], ["Rh", "2b", 0.5, 0, 0.7435]], "relaxed_in": "r²SCAN", "starting_structure": "a calculated one from the Alexandria database"}, "values": {"mean_charges_e": {"Fe": 0.38, "Co": 0.04, "Rh": -0.64}, "charges_of_unlike_sites_e": {"Co1": 0.1, "Co2": -0.05, "Co3": 0.05, "Co4": 0.06}, "mean_basin_volumes_Å3": {"Fe": 10.6, "Co": 11.0, "Rh": 15.2}}, "ground_state": {"method": "r²SCAN", "program": "our DFT code", "energy_above_hull_meV_per_atom": 54, "magnetic_order": "ferromagnetic"}, "notes_on_the_results": {"notes": ["The remaining notes are on the crystal's structure and ground state.", "The ground state leaves out spin–orbit coupling, which is strong on Rh, and can change or remove the moments, and with them the order and any gap."]}, "run_times": {"this_property": ["Our DFT code, r²SCAN single point with Bader charges (8 atoms, 900 k-points, spin-polarised): 55 s on 16 vCPUs (AMD EPYC)."]}}